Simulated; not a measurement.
{"formula": "Cs2H2F", "space_group": "C2/m", "property": "refractive index and optical absorption", "method": {"name": "r²SCAN+rVV10 by independent particles, moved to HSE06's gap, without excitons, local fields, phonons or spin–orbit coupling", "program": "dft", "known_error": "In our tests on 54 crystals with direct gaps over 1.2 eV, it missed the refractive index measured below the gap by 3% on average, while Abbe numbers were about a quarter too high, and absorption near the edge was often only half the measured."}, "notes": ["The onsets share the error of HSE06's gap. In our tests on 150 semiconductors to which it gave 1 to 4 eV, HSE06 missed the measured gap by 0.3 eV on average, and was up to about 1 eV too narrow in ionic ones.", "Coordinates of k are in the reciprocal axes of the conventional cell.", "The remaining notes are on the crystal's structure and ground state.", "The gap in r²SCAN+rVV10 is typically 20 to 30% too narrow, by our tests."], "structure": {"cell": {"a": 15.567, "b": 4.276, "c": 9.62, "beta": 126.68}, "sites": [["Cs", "4i", 0.0912, 0, 0.4209], ["Cs", "4i", 0.2036, 0, 0.1234], ["H", "4i", 0.3349, 0, 0.6922], ["H", "4i", 0.4765, 0, 0.9512], ["F", "4i", 0.1403, 0, 0.7693]], "relaxed_in": "r²SCAN+rVV10", "starting_structure": "a calculated one from the Alexandria database"}, "values": {"refractive_index_at_long_wavelengths": 1.61, "electronic_permittivity": 2.59, "refractive_index_at_589_nm": 1.64, "refractive_index_at_589_nm_by_polarisation": {"at 20° from a": 1.63, "along b": 1.64, "at 17° from c": 1.66}, "birefringence_at_long_wavelengths": 0.029, "birefringence_at_589_nm": 0.034, "abbe_number": 22, "onset_of_direct_absorption_at_1_per_μm_eV": 3.59, "onset_above_band_gap_eV": 0.3, "onset_of_direct_absorption_at_10_per_μm_eV": 4.28, "direct_absorption_at_589_nm_per_μm": 0, "efficiency_of_an_ideal_solar_cell_0.5_μm_thick_by_direct_absorption_percent": 0.7}, "ground_state": {"method": "r²SCAN+rVV10", "program": "dft", "energy_above_hull_meV_per_atom": 64, "magnetic_order": "none"}, "notes_on_the_results": {"notes": ["Every transition is moved up by 0.76 eV, which makes the least direct gap 3.55 eV, as in HSE06. The band gap in HSE06 is 3.29 eV, and without phonons nothing is absorbed between the two.", "The transition across r²SCAN+rVV10's least direct gap, at the zone-boundary point k = (1, 0, −0.5), is weak: its Kane energy 2|p|²/m is 0.65 eV, as a mean over polarisations. No transition at that point up to 3.0 eV higher has a mean Kane energy of 1 eV.", "Some polarisation reaches 1 per μm at 3.55 eV, and at 3.98 eV all of them do, a spread of 0.43 eV. The first polarisation lies at 11° from a and the last at 59° from c, 79° apart.", "Up to 11 eV, the mean ε₂, smoothed by 0.1 eV, has peaks of 1.1 at 4.7 eV, 1.6 at 5.7 eV, 1.4 at 7.5 eV and 1.3 at 8.8 eV."]}, "run_times": {"this_property": ["HSE06 single point with band energies (10 atoms, 54 k-points, bands at 5 k-points): 17 s on 16 vCPUs (Intel Xeon).", "r²SCAN+rVV10 single point with independent-particle optics (10 atoms, 81 k-points, 74 bands, k·p interpolation between the k-points): 44 s on 4 vCPUs (Intel Xeon).", "r²SCAN+rVV10 single point with independent-particle optics (10 atoms, 81 k-points, 1 k-point for the optics, 21 empty bands): 41 s on 4 vCPUs (Intel Xeon).", "Together these used 10 vCPU-minutes."]}}